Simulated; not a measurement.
{"formula": "Rb2TcI2Cl4", "space_group": "I4/mmm", "property": "magnetic ground state among collinear orders", "method": {"name": "r²SCAN+rVV10", "program": "dft", "known_error": "On insulators without a U in our tests, it told rightly whether a magnet has a net moment or is an antiferromagnet in 124 of 135, missed measured ordered moments by 0.4 μB on average, and gave an order to 9 of 22 that really have none. Its competing phases and elements may have used any of our builds. Put on one zero, their energies agreed within 0.13 meV per atom in nine of ten, but about one magnetic run in fifty ended in another state."}, "notes": ["The moments are spins alone, and a site's is that within a sphere whose radius is about 0.4 of its atom's shortest bond. That holds only a third to three quarters of a 4d or 5d ion's spin.", "The values with spin–orbit coupling rest on a further run, with no atom moved and the spins started along c. All the others leave it out.", "Without a U, the gap in r²SCAN+rVV10 of a compound with moments on an open d shell can be several times too narrow.", "With spin–orbit coupling a gap in r²SCAN+rVV10 is usually too narrow, so it needn't be nearer the real one than the gap without."], "caution": "Some of these results are doubtful; see the notes after them.", "values": {"magnetic_order": "antiferromagnetic", "kind_of_order_is_decided_in_this_method": true, "net_moment_μB_per_formula_unit": 0.0, "site_moments_μB": {"Tc": [2.07, -2.07], "Cl": [0.05, -0.05]}, "with_spin_orbit": {"sizes_of_spin_moments_μB": {"Tc": 2.07}}, "without_it_on_the_same_k_points": {"sizes_of_spin_moments_μB": {"Tc": 2.07}}, "list_of_orders": [{"order": "the ground state's order (spins opposed in all of the Tc–Tc pairs at 7.32 Å and none at 7.49 Å)", "energy_meV_per_magnetic_atom": -15.9}, {"order": "spins opposed in half of the Tc–Tc pairs at 7.32 Å and all at 7.49 Å", "energy_meV_per_magnetic_atom": -9.6}, {"order": "spins opposed in half of the Tc–Tc pairs at 7.32 Å and half at 7.49 Å", "energy_meV_per_magnetic_atom": -9.3}, {"order": "parallel spins", "energy_meV_per_magnetic_atom": 0}]}, "structure": {"cell": {"a": 7.489, "c": 10.109}, "sites": [["Rb", "4d", 0, 0.5, 0.25], ["Tc", "2a", 0, 0, 0], ["I", "4e", 0, 0, 0.2706], ["Cl", "8h", 0.2232, 0.2232, 0]], "relaxed_in": "r²SCAN+rVV10", "starting_structure": "a calculated one from the Alexandria database"}, "ground_state": {"method": "r²SCAN+rVV10", "program": "dft", "energy_above_hull_meV_per_atom": 22}, "notes_on_the_results": {"notes": ["By their coarse meshes of k-points, the list's energies can be several meV off.", "Spins are opposed in all of the Tc–Tc pairs at 7.32 Å and in none at 7.49 Å. The spins form alternating (001) layers, 5.1 Å apart. With its spins parallel, the net moment is 3.00 μB per formula unit, which counts the spin outside the spheres too.", "This is the lowest state found from five collinear starts. The list's distances and energies, per Tc, are from rougher runs with fewer k-points, on the structure relaxed from parallel spins. With the full k-points, and relaxed only where that promised a gain, this state lies 15.9 meV per Tc below parallel spins. Relaxing this order promised next to no gain, so its structure is the one to which the parallel start relaxed. The list leaves out the state without moments, which lies at +1524."]}}